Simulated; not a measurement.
{"formula": "BaEuH2I2", "space_group": "P4mm", "property": "band gap", "method": {"name": "HSE06, without phonons or spin–orbit coupling, but for the values that name the coupling", "program": "our DFT code", "known_error": "In our tests on three rock-salt chalcogenides of divalent europium, HSE06's gap was 1 to 1.5 eV narrower than the measured one, and we have no test on its other compounds."}, "notes": ["Whether the gap is direct is judged in the zone of the magnetic cell, which is twice as large as the crystal's primitive cell and folds its bands.", "With divalent europium this gap depends on the code: VASP's is usually about 0.3 eV narrower than our DFT code's.", "That is with the moments along c, and is only an estimate, since a magnet's band edges may be other states in the two methods.", "The remaining notes are on the crystal's structure and ground state.", "r²SCAN can make the volume of a compound of divalent Eu 5% too small.", "r²SCAN puts europium's filled 4f states too high, so the real gap may be much wider than r²SCAN's.", "r²SCAN+rVV10 can choose the wrong magnetic order, or give one to a crystal that really has none."], "caution": "The crystal's structure or ground state is in some doubt; see the notes after the results.", "values": {"band_gap_eV": 2.85, "gap_type": "indirect", "least_direct_gap_eV": 2.92, "band_gap_with_spin_orbit_eV": 2.57}, "structure": {"cell": {"a": 4.499, "c": 7.762}, "sites": [["Ba", "1a", 0, 0, 0], ["Eu", "1b", 0.5, 0.5, 0.3369], ["H", "2c", 0.5, 0, 0.1801], ["I", "1a", 0, 0, 0.5006], ["I", "1b", 0.5, 0.5, 0.8156]], "relaxed_in": "r²SCAN+rVV10", "starting_structure": "a calculated one from the Open Quantum Materials Database"}, "ground_state": {"method": "r²SCAN+rVV10", "program": "our DFT code", "energy_above_hull_meV_per_atom": 29, "band_gap_eV": 0.97, "band_gap_with_spin_orbit_eV": 0.7, "magnetic_order": "antiferromagnetic"}, "notes_on_the_results": {"notes": ["The gap with spin–orbit coupling is HSE06's, less the 0.28 eV that the coupling takes from the gap in r²SCAN+rVV10 on this structure.", "The remaining notes are on the crystal's structure and ground state.", "The crystal's strongest bonds, judged by their lengths, formed layers before its relaxation, and now form a three-dimensional network."]}, "run_times": {"this_property": ["Our DFT code, HSE06 single point (12 atoms, 32 k-points, spin-polarised): 46 s on 16 vCPUs (Intel Xeon)."]}}